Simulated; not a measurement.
{"formula": "Sr3Fe2PtO9", "space_group": "P-3m1", "property": "orbital make-up of the electronic states", "method": {"name": "r²SCAN+U (U = 2.5 eV on Fe), with Löwdin's projections of the states", "program": "our DFT code", "known_error": "In our tests on eleven compounds of Cr to Ni, VASP's U, which acts on other orbitals than our DFT code's, gave the d states 1 to 9 points more of the valence edge, in one made the lowest empty state another band's, and moved the d states' centre up by up to 0.4 eV and the anion's p down by up to 0.6 in the five where those were compared, while another choice of orbitals often changes a share by 10 to 60% of itself."}, "notes": ["Our DFT code projects the states on free atoms' orbitals, made orthogonal by Löwdin's method, and our own script averages over energy, so counts and shares are approximate.", "A shell's centre is the mean energy of the middle 80% of its filled states, over all its element's atoms, and its marks are the means around their 10% and 90% points. Its count includes its share of the bonds, so a formally empty shell has one too.", "What a shell has below the lowest energy that is counted, as in the 2s bands of N, O and F, is left out, so its count can be short.", "Energies are from the Fermi level, and states are counted down to −12 eV. A shell may have gaps between its marks, so its centre is a mean and needn't be a level. Weight in a distant band can pull a mark far out, and the centre too.", "The U lowers the filled states of the shell that it acts on and raises the empty ones, so these figures depend on its size.", "Densities of states are of both spins, and are converged to about 5%, except beside narrow peaks and in dips. Those at the Fermi level are averaged over about 0.1 eV, so beside a steep edge they take in its tail.", "The rest of the states lies in shells that aren't named, such as most elements' outer s, or in no orbital, as between the atoms. Most metals' empty p shells aren't projected on, so their neighbours' counts and shares take in part of that weight.", "The empty d shell of Sr is projected on for the shares, and not for the counts.", "The d shell of Sr is wide enough to take in part of the neighbours' states, so its weight at the Fermi level can be too high.", "These states are calculated without spin–orbit coupling, which would split Pt 5d.", "The remaining notes are on the crystal's structure and ground state.", "The magnetic orders were compared without spin–orbit coupling, which is strong on Pt, and can change which is lowest.", "r²SCAN+U can choose the wrong magnetic order, or give one to a crystal that really has none."], "caution": "The crystal's structure or ground state is in some doubt; see the notes after the results.", "values": {"filled_shells": {"Fe 3d": {"electrons_per_atom": 5.6, "centre_eV": -6.11, "lower_mark_eV": -7.7, "upper_mark_eV": -2.3}, "Pt 5d": {"electrons_per_atom": 7.3, "centre_eV": -4.73, "lower_mark_eV": -7.1, "upper_mark_eV": -0.5}, "O 2p": {"electrons_per_atom": 5.1, "centre_eV": -2.91, "lower_mark_eV": -6.3, "upper_mark_eV": -0.9}}, "states_at_the_fermi_level_per_eV_per_atom": 0.36, "mean_states_per_eV_per_atom_in_ranges_from_the_fermi_level": {"−1.5 to 0 eV": 0.55, "−0.3 to 0 eV": 0.3, "0 to 0.3 eV": 0.28, "0 to 1.5 eV": 0.094}, "shares_at_the_fermi_level_percent": {"O 2p": 60, "Pt 5d": 30, "Fe 3d": 5, "Sr 4d": 3, "the rest": 2}, "states_at_the_fermi_level_per_eV_per_atom_of_its_element": {"Sr 4d": 0.053, "Fe 3d": 0.12, "Pt 5d": 1.6, "O 2p": 0.36}}, "structure": {"cell": {"a": 5.523, "c": 6.797}, "sites": [["Sr", "1a", 0, 0, 0], ["Sr", "2d", "1/3", "2/3", 0.3313], ["Fe", "2d", "1/3", "2/3", 0.8394], ["Pt", "1b", 0, 0, 0.5], ["O", "3e", 0.5, 0, 0], ["O", "6i", 0.1675, 0.8325, 0.6679]], "relaxed_in": "r²SCAN+U (U = 2.5 eV on Fe)", "starting_structure": "a calculated one from the Alexandria database"}, "ground_state": {"method": "r²SCAN+U", "program": "our DFT code", "energy_above_hull_meV_per_atom": 24, "magnetic_order": "ferromagnetic", "kind_of_order_is_decided_in_this_method": false}, "notes_on_the_results": {"notes": ["Within 1.5 eV of the Fermi level the density of states, per eV and atom and averaged over about 0.1 eV, is highest (0.84) at the lower end of that range. Unaveraged, it is under 0.002, as in a gap or a very light band, from about +0.67 to +1.32 eV.", "The remaining notes are on the crystal's structure and ground state.", "The magnetic order is undecided, since the lowest states are too close to rank with confidence.", "The electrons with a U may settle in several states, and this is the lowest that a search found in this cell.", "The ground state's Fermi level lies about 0.7 eV below a gap of about 0.6 eV, with 2 holes between them for every 15 atoms.", "The crystal comes out as a metal with its U, which suits insulators: a U favours moments, and an order of charges or orbitals that would open a gap can be missed."]}, "run_times": {"this_property": ["Our DFT code, r²SCAN+U single point with density of states, 2 runs (15 atoms, 384 k-points, 1,960-point k-mesh for the density of states, spin-polarised): 49 to 53 s each on 16 vCPUs (AMD EPYC).", "Of these, the runs added for the analysis of the shells (methods run: r²SCAN+U) used 13 vCPU-minutes.", "Of these, the runs added for the analysis of the Fermi level (methods run: r²SCAN+U) used 14 vCPU-minutes.", "A calculation may also rest on runs that weren't added for it."]}}